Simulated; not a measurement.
{"formula": "Y2ZnIn2", "space_group": "Amm2", "property": "plasma frequency and Fermi velocity", "method": {"name": "r²SCAN", "program": "The DFT code and BoltzTraP2 26.3.1", "known_error": "In our tests on 28 metals, its plasma frequencies missed the measured ones by 13% in the median and were mostly too high, most of all in the magnets Fe and FeSn, at 1.7 and 2.6 times the measured."}, "notes": ["BoltzTraP2 interpolated the bands from 748 irreducible k-points. The sums over the Fermi surface are at 300 K, without spin–orbit coupling. The plasma frequency is Drude's, unscreened. All electrons are taken to have one mean free path λ, which isn't calculated. Correlations that make electrons heavier are left out.", "These are the figures of the magnetic order that is given, and can change much with that order."], "caution": "The crystal's structure or ground state is in some doubt; see the notes after the results.", "structure": {"cell": {"a": 3.541, "b": 4.578, "c": 14.84}, "sites": [["Y", "2a", 0, 0, 0], ["Y", "2a", 0, 0, 0.2349], ["Zn", "2b", 0.5, 0, 0.4188], ["In", "2b", 0.5, 0, 0.6124], ["In", "2b", 0.5, 0, 0.8215]], "relaxed_in": "r²SCAN", "starting_structure": "a calculated one from the Alexandria database"}, "values": {"plasma_frequency_eV": 4.09, "rms_fermi_velocity_1e5_m_per_s": 5.04, "resistivity_times_mean_free_path_1e-16_ohm_m2": 16.2, "lowest_plasma_frequency_eV": 3.38, "highest_plasma_frequency_eV": 4.96, "resistivity_times_mean_free_path_along_best_axis_1e-16_ohm_m2": 12.2, "resistivity_times_mean_free_path_along_worst_axis_1e-16_ohm_m2": 20.3, "spin_polarisation_of_current_percent": -16}, "ground_state": {"method": "r²SCAN", "program": "dft", "energy_above_hull_meV_per_atom": 58, "magnetic_order": "ferromagnetic", "kind_of_order_is_decided_in_this_method": false}, "notes_on_the_results": {"notes": ["The plasma frequency is 4.96 eV along a, 3.78 along c and 3.38 along b, with a root mean square of 4.09.", "The resistivity times λ is 12.2 × 10⁻¹⁶ Ω m² along a, 18.4 along c and 20.3 along b, with a harmonic mean of 16.2.", "The mean plasma frequency is 2.66 eV for the majority spin and 3.11 eV for the minority spin, which add in squares. In these sums the two spins have 0.36 and 0.25 states per eV and atom, with root-mean-square velocities of 4.28 and 5.93 × 10⁵ m/s. With one relaxation time, the current's spin polarisation is 16%, in favour of the minority spin.", "The remaining notes are on the crystal's structure and ground state.", "The magnetic order is undecided, since a rougher run with opposed spins, which are slight within the atomic spheres, ended near or below parallel spins and wasn't followed up. DFT often gives a metal weak moments that the real one lacks, so this one's may not be real."]}, "run_times": {"this_property": ["r²SCAN single point with band energies, 5 runs (5 atoms, 756 k-points, spin-polarised): from 15 s (bands at 120 k-points) to 54 s (bands at 320 k-points) on 16 vCPUs, summing to 3.0 min.", "BoltzTraP2, band interpolation and Boltzmann transport, 3 runs (5 atoms): from 10 s (9 bands, 120 irreducible k-points) to 11 s (9 bands, 748 irreducible k-points) on 4 vCPUs (AMD EPYC), summing to 32 s.", "Together these used 50 vCPU-minutes."]}}